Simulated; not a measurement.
{"formula": "CsBaPS4", "space_group": "Pnma", "property": "band gap", "method": {"name": "HSE06, without phonons or spin–orbit coupling, but for the values that name the coupling", "program": "dft", "known_error": "In our tests on 150 semiconductors to which it gave 1 to 4 eV, HSE06 missed the measured gap by 0.3 eV on average, and was up to about 1 eV too narrow in ionic ones."}, "notes": ["HSE06's band edges were sought on its k-mesh, at points where the ground state's bands lie at or near their edges, and where its own levels pointed to a narrower gap. So a place that symmetry doesn't fix is usually taken from those bands, and is only rough.", "Coordinates of k are in the reciprocal axes of the conventional cell."], "values": {"band_gap_eV": 3.39, "gap_type": "indirect", "valence_top_at": "near k = (0, 0, 0.39)", "conduction_bottom_at": "Γ", "least_direct_gap_eV": 3.42, "least_direct_gap_at": "Γ", "band_gap_with_spin_orbit_eV": 3.39}, "structure": {"cell": {"a": 11.618, "b": 6.809, "c": 10.032}, "sites": [["Cs", "4c", 0.0692, 0.25, 0.1387], ["Ba", "4c", 0.1515, 0.25, 0.5979], ["P", "4c", 0.3226, 0.25, 0.8834], ["S", "4c", 0.4104, 0.25, 0.0603], ["S", "4c", 0.4296, 0.25, 0.7212], ["S", "8d", 0.2226, 0.0041, 0.8704]], "relaxed_in": "r²SCAN+rVV10", "starting_structure": "a calculated one from the Materials Project"}, "ground_state": {"method": "r²SCAN+rVV10", "program": "dft", "energy_above_hull_meV_per_atom": 0, "band_gap_eV": 2.66, "magnetic_order": "none"}, "notes_on_the_results": {"notes": ["At their nearest, the two edges' k-points lie 0.24 Å⁻¹ apart.", "Spin–orbit coupling doesn't change the gap in r²SCAN on this structure, and so is taken not to change HSE06's."]}, "run_times": {"this_property": ["HSE06 single point with band energies (28 atoms, 12 k-points, bands at 5 k-points): 28 s on 32 vCPUs (AMD EPYC).", "r²SCAN single point (28 atoms, 12 k-points): 29 s on 4 vCPUs (AMD EPYC).", "r²SCAN single point (28 atoms, 54 k-points): 14 s on 16 vCPUs (AMD EPYC).", "r²SCAN single point with band energies, 3 runs (28 atoms, 12 k-points): from 9 s (bands at 7 k-points) to 23 s (bands at 48 k-points) on 16 vCPUs (AMD EPYC), summing to 44 s.", "r²SCAN+SOC single point with band energies (28 atoms, 12 k-points, with a search for the band edges over many further k-points): 49 s on 16 vCPUs (AMD EPYC).", "Together these used 45 vCPU-minutes.", "Of these, the runs added for a study of the band edges with spin–orbit coupling (methods run: r²SCAN, r²SCAN+SOC) used 30 vCPU-minutes.", "A calculation may also rest on runs that weren't added for it."]}}